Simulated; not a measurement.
{"title": "First ligand exchange, on Si(100)-(2×1), with one NH₂ and one H on each dimer, and every NH₂ on the same side of the row: ZrCl₄ binds at N–H and loses Cl as HCl", "sort": "first ligand exchange", "process": "Steps of this sort occur in a precursor's half-cycle of atomic layer deposition. These molecules and this surface are one of many combinations that were calculated for comparison, and need not be a working process.", "equation": "N–H* + ZrCl₄ → N–ZrCl₃* + HCl", "notation": "A star marks what is bound to the surface.", "surface": "Si(100)-(2×1), with one NH₂ and one H on each dimer, and every NH₂ on the same side of the row", "molecules": ["ZrCl₄, zirconium tetrachloride", "HCl, hydrogen chloride"], "series": [{"series": "on several surfaces: ZrCl₄ binds at X–H and loses Cl as HCl", "what_changes": "the surface", "here": "Si(100)-(2×1), with one NH₂ and one H on each dimer, and every NH₂ on the same side of the row"}, {"series": "on Si(100)-(2×1), with one NH₂ and one H on each dimer, and every NH₂ on the same side of the row: MCl₄ binds at N–H and loses Cl as HCl", "what_changes": "the central atom M", "here": "Zr"}, {"series": "on Si(100)-(2×1), with one NH₂ and one H on each dimer, and every NH₂ on the same side of the row: ZrL₄ binds at N–H and loses L as HL", "what_changes": "the ligand L", "here": "Cl"}], "method": {"slab": "The slab was cut from the bulk crystal, with 7 atomic layers and an H-capped back. The lowest 2 layers and their H are held. The top's arrangement is the lowest in DFT of several that annealing with the learned potential PET-MAD-S proposed. The cell has r²SCAN+rVV10's own lattice constants. For this record DFT relaxed all but the 32 held atoms of the slab's 88 (Si₅₆N₄H₂₈), in a periodic cell of 10.87 by 10.87 Å at 90° (1.18 nm²) that is 27.5 Å high. Any DFT that went into making the slab beforehand, as for its lattice constants, was done in our DFT code, another plane-wave PAW code.", "dft": "Plane-wave PAW DFT in VASP 6.6.1, with a cutoff of 500 eV, a 2×2 mesh of k-points shifted from Γ by 0.5 and 0.5 of a step, Gaussian smearing of 0.01 eV and a dipole correction. Each gas is one molecule in a box, at the same cutoff. The PAW datasets are VASP's Cl_h, H_GW, N_GW_new, Si and Zr_sv_GW, whose projectors are applied in real space on slabs. Structures were converged on r²SCAN+rVV10's own forces, to 0.03 eV/Å unless a doubt says otherwise, by our optimiser, in which a learned potential only chooses the next point. Each energy is then a single point from a fresh start, with its total moment held at a whole number. Where a closed shell on a slab had orbitals that polarise easily, or a narrow gap, a start with opposed moments was tried too, and a triplet if that won, if the gap was narrow or, in r²SCAN+rVV10, if one atom had filled and empty levels close together. A molecule with a small gap was tried at other total moments. Other methods began from r²SCAN+rVV10's moments, and on a slab kept an open shell's total. The lowest state is given, and that search can miss a lower one. The values in HSE06-D3(BJ), rev-vdW-DF2 and RPBE are such single points on r²SCAN+rVV10's structures, and not those methods' own minima or saddles. RPBE has no dispersion term, so can put a state that dispersion binds, as it does a large adsorbed molecule, far too high. Short launches in RPBE start each run, seed its spins, and print the charges of r²SCAN+rVV10's orbitals, which they then hold still. Their energies and forces, of which VASP can warn, aren't used.", "search": "Paths were searched with the potential PET-MAD (PET-MAD-S 1.6, learned from r²SCAN without spin), with D3(BJ) added. From 8 choices of reacting atoms it relaxed 222 poses with the bonds half made, tried to climb from 32 of them to saddles, and drove the bonds from 20 other starts, and found 44 paths, repeats included. The choices were of these sorts: at an NH₂ bonded to one Si, with that group's own hydrogen; at an NH₂ bonded to one Si, with the proton brought to an NH₂ bonded to one Si; at an NH₂ bonded to one Si, with that group's own hydrogen, from a start that also touches an NH₂ bonded to one Si. A second learned potential made 163 further searches for saddles and relaxed 200 poses of the adsorbed gas. The path that is given began as the second potential's proposal. 8 of the lowest paths were then tried in DFT. The record gives one that runs downhill from the gas if there is one, and otherwise the lowest, preferring those without side reactions. Each saddle has a negative curvature in DFT, and was followed down on both sides. A lower path, or another reaction altogether, may exist. Any barrier between the gas and the path's start wasn't searched for in DFT.", "clusters": "A value “on a cluster” is the slab's in HSE06-D3(BJ), plus the named method's less HSE06-D3(BJ)'s on H15Cl4N3Si5Zr, which is cut from each structure around the reacting atoms, with H on its 9 cut bonds. A gas is its own cluster. Those runs are PySCF's, all-electron and scalar-relativistic (X2C), with density fitting and no counterpoise correction. The functionals are in x2c-TZVPPall with added diffuse functions, and the VV10 and rVV10 terms are evaluated on densities that were converged without them. Whatever the cluster leaves out, such as most of a molecule's binding by dispersion, stays the hybrid's. As a test of the cut, the change from r²SCAN+rVV10 to HSE06-D3(BJ) in the barrier differs by 0.01 eV between cluster and slab, or 1% of that value. In six other cases, ωB97M-V's values on a cluster lay a mean 0.07 eV (6%) from its values on the whole slab in our DFT code, mostly binding more, and 0.19 eV (25%) for one adsorption.", "zero_point_terms": "They are harmonic, from the vibrations of 13 atoms at and around the reacting bonds, with all the others held. Each is for r²SCAN+rVV10's own states, and needn't suit a method whose value is between others. DFT's are from central differences of 0.03 Å, which soften the turning of an X–H, so that a free H₂'s or HF's reads up to about 200i cm⁻¹. "}, "known_errors": ["This sort of step missed our check against measurements. Against 4 measured apparent activation energies, of silanes with silica's OH and of water with Al–CH₃, with zero-point terms added, r²SCAN+rVV10 was off by 0.27 eV on average (31% of their mean size), and too low in 2. On the same structures the error was 0.26 eV (30%) in HSE06-D3(BJ), 0.28 eV (33%) in rev-vdW-DF2, 0.48 eV (56%) in RPBE. Of 5 differences over 0.3 eV between those cases, r²SCAN+rVV10 had the right sign in 3, and was off by 0.45 eV (55%) on average. One reference was measured in supercritical CO₂, and one is our slope through two measured rates. No barrier of a metal precursor, or on a nitride, was checked. As a rough test of energies, one molecule's ligand exchanges in r²SCAN+rVV10 released this share of a whole cycle's measured heat, which includes the film's condensation: 72% for Al₂O₃. These checks, and any counts of repeated searches, are from calculations in our DFT code, another code. On our DFT code's structures for 81 cases, VASP's barriers and energies differed from that code's by a mean 0.016 eV in r²SCAN+rVV10 (1.4% of their mean size), by 0.009 eV or less in HSE06-D3(BJ) and RPBE (under 1%), and by 0.031 eV in rev-vdW-DF2 (3%). In the 38 quickest of 64 cases that were repeated whole, r²SCAN+rVV10's values differed by a median 0.013 eV (1%). But three of those searches ended with another path or site, and had values up to fourfold, or 1.5 eV, apart.", "In 97 random steps of this kind, searched with one potential, a second search with twice the tries found a path more than 0.1 eV lower, or one with no barrier, in 16, where barriers averaged 0.9 eV. Three slower ones hadn't ended, and neither search can find a mechanism that wasn't among its routes.", "In our DFT code, a finer k-mesh moved barriers and reaction energies by under 0.01 eV on average (under 1%), and by 0.17 eV at most.", "Energies are electronic ones, extrapolated to no smearing, with no zero-point, thermal or entropy terms and no spin–orbit coupling. They hold for this slab and coverage, and the slab's size wasn't varied for this case."], "doubts": ["Some of these results are doubtful; see the notes after them."], "reacting_bonds": {"site_and_mechanism": "at an NH₂ bonded to one Si, with the proton brought to an NH₂ bonded to one Si (as the search began, since a pair that it drew together doesn't meet on the path)", "bonds_to_form": ["Zr89–N86"], "bonds_to_break": ["N86–H87", "Zr89–Cl90"], "pairs_that_the_search_drew_together": ["H87–Cl90", "H87–N83"]}, "outcome": "Two saddles were found on the path. The path's largest rise is from the adsorbed complex to the products apart.", "values": [{"quantity": "barrier", "definition": "The energy of saddle 2 less that of the adsorbed complex. It's the path's largest rise from a minimum to a later saddle. The path itself starts 0.75 eV above the latter, and no barrier between those two was calculated. In HSE06-D3(BJ), another of the path's saddles or minima gives a larger value, which is the one given.", "eV": {"r²SCAN+rVV10": 1.14, "HSE06-D3(BJ)": 1.12, "rev-vdW-DF2": 0.98, "RPBE": 0.72, "ωB97M-V on a cluster": 1.34}, "agreement": "The slab's 3 methods with dispersion span 0.16 eV, or 14% of r²SCAN+rVV10's value.", "zero_point_term_to_add_eV": {"r²SCAN+rVV10": -0.02}}, {"quantity": "saddle's energy from the gas", "definition": "The energy of saddle 2 less that of the reactants apart. It's negative where the saddle lies below the gas's level. In HSE06-D3(BJ), another of the path's saddles or minima gives a larger value, which is the one given.", "eV": {"r²SCAN+rVV10": -0.68, "HSE06-D3(BJ)": -0.86, "rev-vdW-DF2": -0.68, "RPBE": 0.47, "ωB97M-V on a cluster": -0.74}, "agreement": "The slab's 3 methods with dispersion agree on the sign, and span 0.18 eV, or 26% of r²SCAN+rVV10's value. RPBE, without dispersion, has the opposite sign to r²SCAN+rVV10.", "zero_point_term_to_add_eV": {"r²SCAN+rVV10": 0.04}}, {"quantity": "reverse barrier", "definition": "The energy of saddle 1 less that of intermediate 1. It's the largest such rise on the way back from the path's end.", "eV": {"r²SCAN+rVV10": 0.47, "HSE06-D3(BJ)": 0.53, "rev-vdW-DF2": 0.45, "RPBE": 0.46, "ωB97M-V on a cluster": 0.6}, "agreement": "The slab's 3 methods with dispersion span 0.08 eV, or 17% of r²SCAN+rVV10's value.", "zero_point_term_to_add_eV": {"r²SCAN+rVV10": -0.11}}, {"quantity": "largest rise", "definition": "Each method's own largest rise from one state to a later one, between the reactants and the products, among the states that it calculated. In r²SCAN+rVV10 it's from the adsorbed complex to the products apart.", "eV": {"r²SCAN+rVV10": 1.83, "HSE06-D3(BJ)": 1.79, "rev-vdW-DF2": 1.69, "RPBE": 0.95, "ωB97M-V on a cluster": 1.86}, "agreement": "The slab's 3 methods with dispersion span 0.14 eV, or 8% of r²SCAN+rVV10's value.", "zero_point_term_to_add_eV": {"r²SCAN+rVV10": -0.16}}, {"quantity": "adsorption energy", "definition": "The energy of the adsorbed complex less that of the reactants apart. It's negative where the gas binds, before it reacts. Only places near the reacting sites were searched.", "eV": {"r²SCAN+rVV10": -1.81, "HSE06-D3(BJ)": -1.98, "rev-vdW-DF2": -1.66, "RPBE": -0.25, "ωB97M-V on a cluster": -2.08}, "agreement": "The slab's 3 methods with dispersion agree on the sign, and span 0.32 eV, or 18% of r²SCAN+rVV10's value. RPBE, without dispersion, has the same sign as r²SCAN+rVV10.", "zero_point_term_to_add_eV": {"r²SCAN+rVV10": 0.06}}, {"quantity": "reaction energy", "definition": "The energy of the products apart less that of the reactants apart. It's negative where the step releases energy. The surface after was relaxed from this path's end, and may not be in its lowest form.", "eV": {"r²SCAN+rVV10": 0.01, "HSE06-D3(BJ)": -0.19, "rev-vdW-DF2": 0.03, "RPBE": 0.7, "ωB97M-V on a cluster": -0.22}, "agreement": "The slab's 3 methods with dispersion lie on both sides of zero, and span 0.22 eV.", "zero_point_term_to_add_eV": {"r²SCAN+rVV10": -0.1}}, {"quantity": "reaction energy to the lowest product found", "definition": "The same equation's energy, to the lowest product of a separate search over sites and conformers, which a learned potential proposed and DFT relaxed. No path to that product was calculated. This case's series take this value. Its route or site, before it relaxed: at an NH₂ bonded to one Si, with that group's own hydrogen, from a start that also touches an NH₂ bonded to one Si. In it N83 is bonded to H85, Si55 and Zr89; N86 is bonded to H87, H88, Si56 and Zr89; Zr89 is bonded to N83, Cl90, N86, Cl93 and Cl92. It's the lower of the two in r²SCAN+rVV10, but in RPBE the product of the plain reaction energy lies lower.", "eV": {"r²SCAN+rVV10": -0.06, "HSE06-D3(BJ)": -0.29, "rev-vdW-DF2": -0.05, "RPBE": 0.95}, "agreement": "The slab's 3 methods with dispersion agree on the sign, and span 0.24 eV. RPBE, without dispersion, has the opposite sign to r²SCAN+rVV10."}, {"quantity": "reaction energy before anything leaves", "definition": "The energy of the path's end less that of the reactants apart. At the path's end the acid is a salt, with its proton on N83, 3.4 Å from the halide.", "eV": {"r²SCAN+rVV10": -0.69, "HSE06-D3(BJ)": -0.94, "rev-vdW-DF2": -0.72, "RPBE": 0.51, "ωB97M-V on a cluster": -0.77}, "agreement": "The slab's 3 methods with dispersion agree on the sign, and span 0.25 eV, or 36% of r²SCAN+rVV10's value. RPBE, without dispersion, has the opposite sign to r²SCAN+rVV10.", "zero_point_term_to_add_eV": {"r²SCAN+rVV10": 0.05}}, {"quantity": "desorption energy of what leaves", "definition": "The energy of the products apart less that of the path's end. It includes the surface's relaxation afterwards, and no barrier to it was searched for. At the path's end the acid is a salt, with its proton on N83, 3.4 Å from the halide.", "eV": {"r²SCAN+rVV10": 0.7, "HSE06-D3(BJ)": 0.74, "rev-vdW-DF2": 0.75, "RPBE": 0.18, "ωB97M-V on a cluster": 0.54}, "agreement": "The slab's 3 methods with dispersion agree on the sign, and span 0.05 eV, or 7% of r²SCAN+rVV10's value. RPBE, without dispersion, has the same sign as r²SCAN+rVV10.", "zero_point_term_to_add_eV": {"r²SCAN+rVV10": -0.15}}], "rate_constants": {"about": "log₁₀ of rates in s⁻¹ over one saddle at one site, by harmonic transition-state theory. Each takes its method's energies, and r²SCAN+rVV10's quantum vibrations of the atoms that the zero-point terms cover, with those under 50 cm⁻¹ raised to that. The spread is that of the methods with dispersion. It isn't the whole error, since tunnelling, other paths, anharmonic motion and the other atoms' entropy are left out. None is given where a barrier is too low for the theory, or from a molecule that the method binds by under 3kT. They haven't been checked against measurements, and aren't rates of growth or etching.", "tables": [{"of": "From the gas over saddle 2. It's for a free site and an ideal gas at 1 Torr, and holds while adsorbed molecules mostly desorb again. None is given where they would mostly fill the site. In HSE06-D3(BJ) another saddle or minimum gives a larger rise, so there the step is probably slower. The products lie above this saddle, so the whole step can be far slower.", "rates": [{"celsius": 400, "log10_per_second": {"r²SCAN+rVV10": null, "HSE06-D3(BJ)": null, "rev-vdW-DF2": 4.2, "RPBE": -4.4, "ωB97M-V on a cluster": null}}]}, {"of": "From the adsorbed complex over saddle 2. The molecule can desorb instead, so this doesn't rank gases by how readily they react. In HSE06-D3(BJ) another saddle or minimum gives a larger rise, so there the step is probably slower. The products lie above this saddle, so the whole step can be far slower.", "rates": [{"celsius": 100, "log10_per_second": {"r²SCAN+rVV10": -2.6, "HSE06-D3(BJ)": -1.7, "rev-vdW-DF2": -0.4, "RPBE": 3.0, "ωB97M-V on a cluster": -5.3}, "spread_in_decades": 4.9}, {"celsius": 200, "log10_per_second": {"r²SCAN+rVV10": 0.5, "HSE06-D3(BJ)": 1.2, "rev-vdW-DF2": 2.2, "RPBE": 5.0, "ωB97M-V on a cluster": -1.6}, "spread_in_decades": 3.8}, {"celsius": 300, "log10_per_second": {"r²SCAN+rVV10": 2.5, "HSE06-D3(BJ)": 3.1, "rev-vdW-DF2": 3.9, "RPBE": 6.2, "ωB97M-V on a cluster": 0.8}, "spread_in_decades": 3.1}, {"celsius": 400, "log10_per_second": {"r²SCAN+rVV10": 4.0, "HSE06-D3(BJ)": 4.4, "rev-vdW-DF2": 5.1, "RPBE": 7.1, "ωB97M-V on a cluster": 2.4}, "spread_in_decades": 2.7}]}, {"of": "Backwards from intermediate 1 over saddle 1. The molecule can desorb instead, so this doesn't rank gases by how readily they react.", "rates": [{"celsius": 100, "log10_per_second": {"r²SCAN+rVV10": 7.5, "HSE06-D3(BJ)": 6.7, "rev-vdW-DF2": 7.7, "RPBE": 7.6, "ωB97M-V on a cluster": 5.7}, "spread_in_decades": 2.0}, {"celsius": 200, "log10_per_second": {"r²SCAN+rVV10": 8.5, "HSE06-D3(BJ)": 7.9, "rev-vdW-DF2": 8.7, "RPBE": 8.6, "ωB97M-V on a cluster": 7.1}, "spread_in_decades": 1.6}, {"celsius": 300, "log10_per_second": {"r²SCAN+rVV10": 9.2, "HSE06-D3(BJ)": 8.7, "rev-vdW-DF2": 9.3, "RPBE": 9.3, "ωB97M-V on a cluster": 8.0}, "spread_in_decades": 1.3}, {"celsius": 400, "log10_per_second": {"r²SCAN+rVV10": 9.7, "HSE06-D3(BJ)": 9.3, "rev-vdW-DF2": 9.8, "RPBE": 9.7, "ωB97M-V on a cluster": 8.7}, "spread_in_decades": 1.1}]}]}, "notes": ["HSE06-D3(BJ)'s exact exchange is on VASP's coarser grid (PRECFOCK = Fast). "], "states": {"about": "All of these are r²SCAN+rVV10's, unless a key names another method. An atom's number is its place in the cell, and a bonded neighbour is any atom within about 1.3 times the sum of the covalent radii, which at a saddle can be a mere contact. Energies count from the surface before the step, with any arriving gas far away. An imaginary wavenumber is from DFT's curvature along a direction that the optimiser's model gave, so its size is roughly a lower limit. Stiff vibrations are the harmonic ones above 1300 cm⁻¹, of the atoms around the reacting bonds alone. A slab's gap and edges are those of the whole thin slab at its k-points, surface states and underside included, so they aren't the material's own. Those points omit Γ, so they can overstate even the slab's gap, and serve only to compare states. Where a molecule has no bound empty level, its LUMO is a state of its box. The dipole is the whole cell's, and is positive where its positive end is on top. Bader's charges are left out where their basins were doubtful, and on a slab with covalent bonds between like atoms, where their signs can mislead. Hirshfeld's are on another scale, and are usually several times smaller. ", "in_order": [{"state": "the surface before the step", "is": "a minimum", "lengths_Å": {"N86–H87": 1.01, "H87–N83": 3.12}, "stiff_vibrations_per_cm": [1566, 1568, 3480, 3481, 3567, 3567], "bonded_neighbours_Å": {"N83": "H85 1.01, H84 1.01, Si55 1.74", "N86": "H88 1.01, H87 1.01, Si56 1.74", "H87": "N86 1.01"}, "hirshfeld_charges_e": {"N83": -0.3, "N86": -0.3, "H87": 0.11}, "gap_eV": {"r²SCAN+rVV10": 1.52, "HSE06-D3(BJ)": 1.96}, "band_edges_from_the_vacuum_eV": {"r²SCAN+rVV10": {"highest_filled": -4.54, "lowest_empty": -3.02}, "HSE06-D3(BJ)": {"highest_filled": -4.84, "lowest_empty": -2.87}}, "dipole_e_Å": 0.43}, {"state": "the arriving gas", "is": "a molecule of ZrCl₄", "lengths_Å": {"Zr89–Cl90": 2.32}, "bonded_neighbours_Å": {"Zr89": "Cl92 2.32, Cl91 2.32, Cl90 2.32, Cl93 2.32", "Cl90": "Zr89 2.32"}, "homo_lumo_gap_eV": {"r²SCAN+rVV10": 5.3, "HSE06-D3(BJ)": 6.2}}, {"state": "the adsorbed complex", "is": "a minimum off the path, the lowest that was found with the gas whole, which may lie at another site", "energy_eV": -1.81, "lengths_Å": {"Zr89–Cl90": 2.4, "Zr89–N73": 2.44, "Zr89–N86": 2.44}, "stiff_vibrations_per_cm": [1546, 1566, 3418, 3486, 3503, 3591], "bonded_neighbours_Å": {"N73": "H75 1.02, H74 1.02, Si49 1.80, Zr89 2.44", "N86": "H88 1.02, H87 1.02, Si56 1.80, Zr89 2.44", "Zr89": "Cl93 2.38, Cl91 2.38, Cl90 2.40, Cl92 2.44, N73 2.44, N86 2.44", "Cl90": "Zr89 2.40"}, "hirshfeld_charges_e": {"N73": -0.29, "N86": -0.29, "Cl90": -0.24}, "gap_eV": {"r²SCAN+rVV10": 1.52, "HSE06-D3(BJ)": 1.97}, "dipole_e_Å": -0.46, "other_bonds_since_the_reactants": "N73–Zr89 formed"}, {"state": "the path's start", "is": "a minimum", "energy_eV": -1.06, "lengths_Å": {"Zr89–N86": 2.3, "N86–H87": 1.04, "Zr89–Cl90": 2.42, "H87–Cl90": 2.92, "H87–N83": 2.05}}, {"state": "saddle 1", "is": "a saddle", "energy_eV": -0.73, "lengths_Å": {"Zr89–N86": 2.18, "N86–H87": 1.36, "Zr89–Cl90": 2.44, "H87–Cl90": 2.98, "H87–N83": 1.29}, "angles_deg": {"H87–N86–Zr89": 106, "Cl90–Zr89–N86": 80}, "imaginary_wavenumber_per_cm": 1111, "stiff_vibrations_per_cm": [1491, 1578, 1642, 3364, 3417, 3489], "bonded_neighbours_Å": {"N83": "H84 1.02, H85 1.02, H87 1.29, Si55 1.84", "N86": "H88 1.03, Si56 1.79, Zr89 2.18", "H87": "N83 1.29", "Zr89": "N86 2.18, Cl91 2.35, Cl93 2.37, Cl90 2.44, Cl92 2.46", "Cl90": "Zr89 2.44"}, "hirshfeld_charges_e": {"N83": -0.18, "N86": -0.35, "H87": 0.07, "Cl90": -0.28}, "gap_eV": {"r²SCAN+rVV10": 1.53, "HSE06-D3(BJ)": 1.97}, "dipole_e_Å": -0.45}, {"state": "intermediate 1", "is": "a minimum", "energy_eV": -1.2, "lengths_Å": {"Zr89–N86": 2.03, "N86–H87": 3.92, "Zr89–Cl90": 2.52, "H87–Cl90": 3.09, "H87–N83": 1.03}, "stiff_vibrations_per_cm": [1415, 1606, 1620, 3126, 3204, 3218, 3452], "bonded_neighbours_Å": {"N83": "H87 1.03, H85 1.03, H84 1.04, Si55 1.89", "N86": "H88 1.02, Si56 1.72, Zr89 2.03", "H87": "N83 1.03", "Zr89": "N86 2.03, Cl93 2.37, Cl91 2.45, Cl92 2.45, Cl90 2.52", "Cl90": "Zr89 2.52"}, "hirshfeld_charges_e": {"N83": -0.14, "N86": -0.42, "H87": 0.11, "Cl90": -0.3}, "gap_eV": {"r²SCAN+rVV10": 1.49, "HSE06-D3(BJ)": 1.94}, "dipole_e_Å": -0.6}, {"state": "saddle 2", "is": "a saddle", "energy_eV": -0.68, "lengths_Å": {"Zr89–N86": 1.97, "N86–H87": 3.9, "Zr89–Cl90": 3.73, "H87–Cl90": 3.29, "H87–N83": 1.03}, "angles_deg": {"H87–N86–Zr89": 74, "Cl90–Zr89–N86": 54}, "stiff_vibrations_per_cm": [1395, 1568, 1622, 2622, 2887, 3180, 3348], "bonded_neighbours_Å": {"N83": "H87 1.03, H84 1.03, H85 1.07, Si55 1.86", "N86": "H88 1.05, Si56 1.73, Zr89 1.97", "H87": "N83 1.03", "Zr89": "N86 1.97, Cl93 2.34, Cl92 2.36, Cl91 2.40", "Cl90": "none"}, "hirshfeld_charges_e": {"N83": -0.15, "N86": -0.42, "H87": 0.11, "Cl90": -0.29}, "gap_eV": {"r²SCAN+rVV10": 1.52, "HSE06-D3(BJ)": 1.97}, "dipole_e_Å": -0.15}, {"state": "the path's end", "is": "a minimum", "energy_eV": -0.69, "lengths_Å": {"Zr89–N86": 1.97, "N86–H87": 3.85, "Zr89–Cl90": 4.09, "H87–Cl90": 3.36, "H87–N83": 1.03}, "stiff_vibrations_per_cm": [1373, 1577, 1624, 2706, 2869, 3175, 3362], "bonded_neighbours_Å": {"N83": "H87 1.03, H84 1.03, H85 1.06, Si55 1.87", "N86": "H88 1.05, Si56 1.74, Zr89 1.97", "H87": "N83 1.03", "Zr89": "N86 1.97, Cl93 2.34, Cl92 2.36, Cl91 2.39", "Cl90": "none"}, "hirshfeld_charges_e": {"N83": -0.14, "N86": -0.41, "H87": 0.12, "Cl90": -0.27}, "gap_eV": {"r²SCAN+rVV10": 1.53, "HSE06-D3(BJ)": 1.97}, "dipole_e_Å": -0.03}, {"state": "the surface after the step", "is": "a minimum", "lengths_Å": {"Zr89–N86": 2.03}, "stiff_vibrations_per_cm": [1560, 3388, 3454, 3458], "bonded_neighbours_Å": {"N83": "H85 1.02, H84 1.02, Si55 1.81, Zr89 2.49", "N86": "H88 1.02, Si56 1.74, Zr89 2.03", "Zr89": "N86 2.03, N83 2.49, Cl92 2.37, Cl91 2.39, Cl93 2.41"}, "hirshfeld_charges_e": {"N83": -0.29, "N86": -0.41}, "gap_eV": {"r²SCAN+rVV10": 1.52, "HSE06-D3(BJ)": 1.97}, "band_edges_from_the_vacuum_eV": {"r²SCAN+rVV10": {"highest_filled": -5.68, "lowest_empty": -4.16}, "HSE06-D3(BJ)": {"highest_filled": -5.98, "lowest_empty": -4.02}}, "dipole_e_Å": -0.3, "other_bonds_since_the_reactants": "N83–Zr89 formed"}, {"state": "the leaving gas", "is": "a molecule of HCl", "lengths_Å": {"H87–Cl90": 1.28}, "stiff_vibrations_per_cm": [2972], "bonded_neighbours_Å": {"H87": "Cl90 1.28", "Cl90": "H87 1.28"}, "hirshfeld_charges_e": {"H87": 0.11, "Cl90": -0.11}, "homo_lumo_gap_eV": {"r²SCAN+rVV10": 7.79, "HSE06-D3(BJ)": 8.31}}]}, "structures": {"about": "Positions in Å of the reacting groups and the atoms that hold them, with the vacuum along +z. The slab is periodic in its plane, so two bonded atoms may be printed a cell apart. The minima and saddles are r²SCAN+rVV10's.", "the path's start": "Si55 8.71 -0.47 14.94; Si56 11.36 2.17 14.90; N83 8.54 0.12 16.59; H84 8.51 -0.59 17.31; H85 7.78 0.77 16.76; N86 10.50 2.48 16.49; H87 9.93 1.62 16.67; H88 9.77 3.17 16.30; Zr89 11.13 3.09 18.62; Cl90 8.73 3.35 18.69; Cl91 11.27 1.56 20.37; Cl92 13.33 2.61 17.72; Cl93 11.63 5.32 19.17", "saddle 1": "Si55 8.75 -0.46 14.84; Si56 11.31 2.15 14.93; N83 8.69 0.29 16.52; H84 8.85 -0.36 17.28; H85 7.83 0.79 16.74; N86 10.37 2.33 16.44; H87 9.58 1.23 16.55; H88 9.60 2.97 16.23; Zr89 10.91 2.91 18.47; Cl90 8.48 3.05 18.64; Cl91 11.09 1.15 20.03; Cl92 13.21 2.62 17.66; Cl93 11.25 5.19 18.99", "saddle 2": "Si55 8.68 -0.59 14.84; Si56 11.42 2.22 14.95; N83 8.11 -0.38 16.60; H84 7.33 -1.03 16.79; H85 7.83 0.64 16.77; N86 10.94 2.66 16.56; H87 8.86 -0.55 17.27; H88 9.92 2.90 16.58; Zr89 11.31 2.19 18.44; Cl90 7.92 2.59 16.93; Cl91 10.68 -0.09 18.75; Cl92 13.66 2.34 18.64; Cl93 10.33 3.75 19.88", "the path's end": "Si55 8.69 -0.60 14.83; Si56 11.42 2.21 14.96; N83 8.11 -0.39 16.60; H84 7.33 -1.04 16.80; H85 7.83 0.63 16.72; N86 10.99 2.59 16.61; H87 8.87 -0.55 17.28; H88 9.97 2.84 16.65; Zr89 11.56 2.03 18.41; Cl90 7.94 2.60 16.57; Cl91 10.89 -0.26 18.62; Cl92 13.90 2.29 18.58; Cl93 10.45 3.39 19.96"}, "notes_on_the_results": {"doubts": ["The path's start lies 0.75 eV above the adsorbed complex. No path up to it was converged, so a higher saddle may lie there. Or a much easier way may start from that complex."]}, "run_times": ["search for the step's paths with the learned potential PET-MAD and D3(BJ) (93 atoms): 4,824 s on 16 vCPUs (AMD EPYC).", "first guesses at the step's saddles with the learned potential PET-MAD and D3(BJ) (93 atoms): 395 s on 16 vCPUs (AMD EPYC).", "searches for saddles and their ends with a learned potential, and not DFT, 3 runs (93 atoms): 19 to 372 s each on one shared H100.", "relaxations with a learned potential, and not DFT, 2 runs (91 to 93 atoms): 35 to 47 s each on one shared H100.", "checks of the proposed structures with the learned potential PET-MAD and D3(BJ), 2 runs (93 atoms): 39 to 174 s each on 8 vCPUs (AMD EPYC, Intel Xeon).", "search for the lowest product with the learned potential PET-MAD and D3(BJ) (93 atoms): 446 s on 16 vCPUs (AMD EPYC).", "single points of a molecule or a capped cluster in HSE06-D3(BJ), ωB97M-V, r²SCAN+rVV10, in a triple-zeta basis, in PySCF, 3 runs (2 to 23 atoms): 7 to 152 s each on 8 vCPUs (AMD EPYC).", "single points of a molecule or a capped cluster in HSE06-D3(BJ), ωB97M-V, r²SCAN+rVV10, in a triple-zeta basis, in PySCF, 6 runs (26 to 28 atoms): 339 to 450 s each on 16 vCPUs (AMD EPYC, Intel Xeon)."]}